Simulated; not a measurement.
{"formula": "Y2AlF9", "space_group": "P-3m1", "property": "Seebeck coefficient against doping and temperature", "of": {"carriers": "electrons"}, "method": {"name": "Boltzmann equation at a constant relaxation time, on r²SCAN's bands with spin–orbit coupling", "program": "The DFT code and BoltzTraP2 26.3.1", "known_error": "In our only tests with gaps over 1 eV in r²SCAN, on three oxides and TiCoSb, whose gaps reach 2.2 eV, it fell short of all 14 measured coefficients, typically by a third."}, "notes": ["BoltzTraP2 interpolated the bands from 50 k-points that symmetry leaves distinct, and misses further points near the edges by about 3 meV.", "Each mass is that of one parabolic band with as many electrons and the same conductivity or Seebeck coefficient.", "The values without an axis are for grains of all orientations side by side.", "While one sign of carrier conducts, the coefficient depends on how the relaxation time changes with energy, and not on its length. The second set of values has scattering in proportion to the density of states, which in doped crystals missed measurements by more, nearly always falling short, and sometimes had the wrong sign.", "The highest power factor is sought among the dopings of 10¹⁷ to 10²¹ per cm³ that give the coefficient the carriers' own sign, and leave the Fermi level within 0.5 eV of the gap.", "Doping only moves the Fermi level in the static crystal's bands, which is crude at 10²¹ per cm³. Phonon drag and polarons are left out, and whether the crystal can be so doped or so heated isn't calculated.", "The remaining notes are on the crystal's structure and ground state.", "The gap of a halide in r²SCAN is typically 25 to 35% too narrow, by our tests."], "caution": "Some of these results are doubtful; see the notes after them.", "values": {"net_doping_per_cm3": [1e+18, 1e+19, 1e+20, 1e+21], "seebeck_coefficient_microvolt_per_K": {"300 K": [-437, -244, -87, null], "600 K": [-528, -332, -152, null], "900 K": [-582, -384, -196, -44]}, "seebeck_coefficient_with_scattering_by_density_of_states_microvolt_per_K": {"300 K": [-388, -199, -59, null], "600 K": [-480, -285, -114, null], "900 K": [-534, -337, -154, 0]}, "seebeck_coefficient_by_axis_microvolt_per_K": {"a": {"300 K": [-436, -243, -87, null], "600 K": [-529, -333, -153, null], "900 K": [-584, -386, -198, -51]}, "c": {"300 K": [-439, -245, -86, null], "600 K": [-528, -331, -149, null], "900 K": [-578, -380, -190, -27]}}, "conductivity_over_relaxation_time_1e18_per_ohm_m_s": {"300 K": [0.043, 0.43, 4.1, null], "600 K": [0.042, 0.42, 4.1, null], "900 K": [0.041, 0.41, 4.1, 32]}, "conductivity_over_relaxation_time_by_axis_1e18_per_ohm_m_s": {"a": {"300 K": [0.043, 0.43, 4.2, null], "600 K": [0.042, 0.42, 4.2, null], "900 K": [0.042, 0.42, 4.1, 35]}, "c": {"300 K": [0.042, 0.42, 4.1, null], "600 K": [0.041, 0.41, 4.0, null], "900 K": [0.04, 0.4, 3.9, 27]}}, "fermi_level_above_the_conduction_band_bottom_eV": {"300 K": [-0.07, 0.0, 0.11, null], "600 K": [-0.19, -0.06, 0.1, null], "900 K": [-0.33, -0.15, 0.06, 0.48]}, "conductivity_mass_in_electron_masses": {"300 K": [0.66, 0.66, 0.68, null], "600 K": [0.67, 0.67, 0.68, null], "900 K": [0.68, 0.69, 0.69, 0.88]}, "seebeck_mass_in_electron_masses": {"300 K": [0.64, 0.64, 0.66, null], "600 K": [0.66, 0.66, 0.67, null], "900 K": [0.66, 0.66, 0.66, 0.5]}, "highest_power_factor_over_relaxation_time_1e10_W_per_m_K2_s": {"300 K": 3.3, "600 K": 9.7, "900 K": 17}, "doping_at_that_power_factor_per_cm3": {"300 K": 5e+19, "600 K": 2e+20, "900 K": 2e+20}, "seebeck_coefficient_at_that_power_factor_microvolt_per_K": {"300 K": -130, "600 K": -122, "900 K": -142}, "gap_of_these_bands_eV": 8.01}, "structure": {"cell": {"a": 5.77, "c": 7.152}, "sites": [["Y", "2d", "1/3", "2/3", 0.309], ["Al", "1a", 0, 0, 0], ["F", "3f", 0.5, 0, 0.5], ["F", "6i", 0.1487, 0.8513, 0.1445]], "relaxed_in": "r²SCAN", "starting_structure": "a calculated one, made by putting other elements into a structure from the Materials Project or the Crystallography Open Database and relaxing it with the learned potential PET-OMat"}, "ground_state": {"method": "r²SCAN", "program": "dft", "energy_above_hull_meV_per_atom": 73, "magnetic_order": "none"}, "notes_on_the_results": {"notes": ["The bands have a gap of 8.01 eV, against a gap of 8.02 eV without spin–orbit coupling.", "Within 0.3 eV of their bottom, the conduction bands have minima at Γ (one valley).", "A null Seebeck coefficient at one doping is where the Fermi level would lie over 0.5 eV beyond the gap, which wasn't calculated.", "The remaining notes are on the crystal's structure and ground state.", "The crystal's relaxation began in space group P321 with 12 atoms in the primitive cell, and ended within 0.03 Å of the higher symmetry of space group P-3m1."]}, "run_times": {"this_property": ["r²SCAN+SOC single point with band energies, 2 runs (12 atoms, 4×4×4 k-mesh): 8 s (bands at 31 k-points) and 15 s (bands at 55 k-points) on 16 vCPUs (AMD EPYC).", "BoltzTraP2, band interpolation and Boltzmann transport (12 atoms, 19 bands, 50 irreducible k-points): 7 s on 4 vCPUs (AMD EPYC).", "BoltzTraP2, band interpolation and search for valleys (12 atoms, 19 bands, 50 irreducible k-points): 2 s on 4 vCPUs (AMD EPYC).", "Together these used 6.7 vCPU-minutes."]}}